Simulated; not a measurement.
{"material": "amorphous Dy₀.₆Hf₀.₄O₁.₇ on SiGe₃", "family": "amorphous insulators on silicon, germanium and other cubic channels", "design": {"channel": "SiGe3", "host": "Dy", "guest": "Hf", "share": 0.4, "nitrogen": 0}, "what": "one periodic stack of amorphous Dy₀.₆Hf₀.₄O₁.₇ and SiGe₃(001), with two interfaces", "formula": "Dy26Hf17Ge64O89Si24", "method": "A stack is periodic, with two abrupt interfaces on SiGe₃(001), and has no native oxide, interlayer, hydrogen or fixed charge. The insulator has just enough extra anions to take the electrons of the faces' cut bonds. The channel is an unstrained, ordered cell of eight atoms, and not a random alloy. The insulator was melted and quenched between the faces by the learned potential PET-MAD, with every mass set to 25 u, under restraints that keep the channel whole, its back bonds free of anions, the anions apart and the film unpolarised. Then r²SCAN relaxed it for up to about eight steps at one k-point, with the channel's inner planes held, and lined up the two sides by the potentials at their atoms. The insulator's edges are medians over 6 cells of the glass alone, which PET-MAD quenched and r²SCAN relaxed. They are from PBE0 with 1/ε∞ of exact exchange, in one snapshot of PET-MAD's zero-point and 300 K vibrations. The channel's edges are HSE06's at r²SCAN's lattice, with the valence edge raised as spin–orbit coupling raises r²SCAN's. The code is our DFT code, but for the channel's lattice and spin–orbit shift and the glass's ε∞, which are VASP's.", "check_against_measurements": {"summary": "This method failed its check, against internal photoemission from one group on 12 channels and photoemission from seven groups on silicon. Between channels, a change in the insulator's conduction edge over the channel's valence edge was 0.68 eV off (root mean square), where 0.5 was allowed and predicting no change gives 0.70. A change of insulator was 0.69 eV off for electrons, against 0.64, and 0.87 for holes, against 0.92. Without silica, both were about twice as far off as predicting no change. Against internal photoemission, the conduction edges of insulators other than silica lay 0.5 eV too low on silicon, on average, and 0.5 eV too high on germanium. Barriers for holes were 0.7 eV too high on average, and Al₂O₃'s and HfO₂'s on silicon 0.9 to 2.3 eV too high. Nine of the alloy channels weren't compared, SiGe among them. The channel's gap, which the barrier for electrons subtracts, is unchecked, as are the density, the permittivity and the bonds.", "properties": {}}, "known_limit": "Where our DFT code holds a lanthanide's 4f shell in the core, it uses pslibrary's PAW files with an added f projector. That projector was set by agreement with VASP, so a repeat in VASP isn't wholly independent.", "caveats": ["The potential feels no long-range field, and it sets where the ions near the interface end up, and so the interface's dipole. Melting eight pairs again in r²SCAN moved their mean barriers by up to 0.7 eV, and the standard errors leave that out.", "A stack has a gap if r²SCAN gives it over 0.3 eV at its one k-point. The others are averaged in, and the mean is unsound if they are the majority.", "The learned potential treated Dy as Y. DFT has Dy with its 4f shell in the core, so the edges leave out any 4f levels.", "By our own rule, a cell is partly crystallised if its cations' strongest Bragg peak is over half a perfect crystal's. Glassy ones have 0.15 to 0.4 of it, and some lie between.", "The hybrid's gaps of these glasses can miss those of real films by about 2 eV either way. Silica's is 9.9 eV against a measured 8.9 (Afanas'ev and Stesmans, 2000)."], "this_stack": {"electron_barrier_ev": 2.121, "hole_barrier_ev": 3.124, "r2scan_gap_at_one_k_point_ev": 1.175}, "mean_of_all_stacks": {"electron_barrier_ev": 2.362, "hole_barrier_ev": 2.882, "percent_with_a_gap": 70.0}, "partly_crystallised": false, "strongest_bragg_peak_of_the_cations": 0.334, "mean_atom_of_the_channel_faces": {"bonds_to_insulator_anions": 2.062, "bonds_to_insulator_cations": 0.0, "bonds_along_the_face": 0.0, "share_with_under_four_bonds": 0.0}, "largest_force_left_ev_angstrom": 0.181, "quench_ps": 14.1, "structure_from_learned_potential": {"lattice_angstrom": [[11.229, 0.0, 0.0], [0.0, 11.229, 0.0], [0.0, 0.0, 30.784]], "sites_fractional": [["Ge", 0.9961, 0.9637, 0.4596], ["Ge", 0.2459, 0.2659, 0.4585], ["Ge", 0.0155, 0.5322, 0.4491], ["Ge", 0.2375, 0.7282, 0.4469], ["Ge", 0.5226, 0.0178, 0.456], ["Ge", 0.7408, 0.2224, 0.4607], ["Ge", 0.4692, 0.4658, 0.4578], ["Ge", 0.7674, 0.7695, 0.4513], ["Ge", 0.3685, 0.1244, 0.4141], ["Ge", 0.3767, 0.6086, 0.4063], ["Ge", 0.8803, 0.1134, 0.4142], ["Ge", 0.8684, 0.6281, 0.4048], ["Si", 0.1263, 0.382, 0.4089], ["Si", 0.1287, 0.8752, 0.4069], ["Si", 0.6292, 0.3689, 0.4154], ["Si", 0.6296, 0.8844, 0.4078], ["Si", 0.2509, 0.0019, 0.3657], ["Si", 0.247, 0.4958, 0.3624], ["Si", 0.7546, 0.0018, 0.3645], ["Si", 0.743, 0.494, 0.3663], ["Ge", 0.9994, 0.2492, 0.3676], ["Ge", 0.0018, 0.7528, 0.3629], ["Ge", 0.5, 0.2505, 0.3678], ["Ge", 0.5028, 0.7509, 0.3658], ["Ge", 0.1264, 0.1236, 0.3192], ["Ge", 0.3736, 0.3764, 0.3192], ["Ge", 0.1264, 0.6236, 0.3192], ["Ge", 0.3736, 0.8764, 0.3192], ["Ge", 0.6264, 0.1236, 0.3192], ["Ge", 0.8736, 0.3764, 0.3192], ["Ge", 0.6264, 0.6236, 0.3192], ["Ge", 0.8736, 0.8764, 0.3192], ["Ge", 0.0014, 0.9986, 0.2726], ["Ge", 0.2486, 0.2514, 0.2726], ["Ge", 0.0014, 0.4986, 0.2726], ["Ge", 0.2486, 0.7514, 0.2726], ["Ge", 0.5014, 0.9986, 0.2726], ["Ge", 0.7486, 0.2514, 0.2726], ["Ge", 0.5014, 0.4986, 0.2726], ["Ge", 0.7486, 0.7514, 0.2726], ["Ge", 0.3736, 0.1236, 0.227], ["Ge", 0.3736, 0.6236, 0.227], ["Ge", 0.8736, 0.1236, 0.227], ["Ge", 0.8736, 0.6236, 0.227], ["Si", 0.1264, 0.3764, 0.227], ["Si", 0.1264, 0.8764, 0.227], ["Si", 0.6264, 0.3764, 0.227], ["Si", 0.6264, 0.8764, 0.227], ["Si", 0.2486, 0.9986, 0.1824], ["Si", 0.2486, 0.4986, 0.1824], ["Si", 0.7486, 0.9986, 0.1824], ["Si", 0.7486, 0.4986, 0.1824], ["Ge", 0.0014, 0.2514, 0.1824], ["Ge", 0.0014, 0.7514, 0.1824], ["Ge", 0.5014, 0.2514, 0.1824], ["Ge", 0.5014, 0.7514, 0.1824], ["Ge", 0.1264, 0.1236, 0.1368], ["Ge", 0.3736, 0.3764, 0.1368], ["Ge", 0.1264, 0.6236, 0.1368], ["Ge", 0.3736, 0.8764, 0.1368], ["Ge", 0.6264, 0.1236, 0.1368], ["Ge", 0.8736, 0.3764, 0.1368], ["Ge", 0.6264, 0.6236, 0.1368], ["Ge", 0.8736, 0.8764, 0.1368], ["Ge", 0.0001, 0.0022, 0.0891], ["Ge", 0.2478, 0.2536, 0.0885], ["Ge", 0.9957, 0.5038, 0.0902], ["Ge", 0.2605, 0.7381, 0.0895], ["Ge", 0.503, 0.9991, 0.0909], ["Ge", 0.7577, 0.2399, 0.0891], ["Ge", 0.501, 0.4981, 0.0866], ["Ge", 0.7458, 0.758, 0.0851], ["Ge", 0.379, 0.121, 0.0457], ["Ge", 0.3673, 0.6068, 0.0341], ["Ge", 0.8605, 0.1018, 0.0371], ["Ge", 0.8685, 0.6215, 0.0409], ["Si", 0.1205, 0.3838, 0.0447], ["Si", 0.133, 0.8681, 0.0513], ["Si", 0.6365, 0.3706, 0.0465], ["Si", 0.6192, 0.8938, 0.0379], ["Si", 0.2674, 0.9722, 0.0076], ["Si", 0.1992, 0.5104, 0.9888], ["Si", 0.6507, 0.0072, 0.9701], ["Si", 0.7722, 0.4648, 0.9992], ["Ge", 0.9807, 0.269, 0.0012], ["Ge", 0.0216, 0.7393, 0.0031], ["Ge", 0.5199, 0.239, 0.0004], ["Ge", 0.4863, 0.7658, 0.9956], ["Hf", 0.5802, 0.6641, 0.6245], ["Hf", 0.4718, 0.4435, 0.6866], ["Dy", 0.5417, 0.1689, 0.8948], ["O", 0.836, 0.9172, 0.6815], ["O", 0.2982, 0.2695, 0.5858], ["O", 0.8181, 0.2527, 0.5085], ["O", 0.3418, 0.2932, 0.6766], ["O", 0.8568, 0.5957, 0.7881], ["O", 0.4089, 0.8183, 0.7832], ["O", 0.641, 0.154, 0.9726], ["O", 0.9111, 0.0743, 0.797], ["O", 0.2741, 0.8164, 0.7146], ["O", 0.5019, 0.0998, 0.6916], ["Dy", 0.2487, 0.2288, 0.9376], ["Dy", 0.0734, 0.1603, 0.7487], ["Dy", 0.5674, 0.3773, 0.8083], ["Hf", 0.8811, 0.415, 0.791], ["O", 0.4817, 0.9328, 0.5002], ["O", 0.2266, 0.5937, 0.5824], ["O", 0.1044, 0.5082, 0.8311], ["Hf", 0.4653, 0.674, 0.8303], ["O", 0.8585, 0.499, 0.865], ["Hf", 0.9122, 0.7965, 0.6361], ["O", 0.9102, 0.0786, 0.8833], ["Hf", 0.8113, 0.1666, 0.8411], ["O", 0.1483, 0.7968, 0.7956], ["O", 0.5954, 0.3382, 0.6614], ["O", 0.295, 0.05, 0.6237], ["Dy", 0.7303, 0.6534, 0.7347], ["O", 0.9996, 0.9556, 0.6211], ["O", 0.7154, 0.7779, 0.6281], ["O", 0.4251, 0.5174, 0.6286], ["O", 0.2553, 0.0599, 0.7219], ["O", 0.1195, 0.6274, 0.9774], ["Dy", 0.3023, 0.9144, 0.9109], ["Hf", 0.2631, 0.9271, 0.7677], ["Hf", 0.8581, 0.6909, 0.8442], ["O", 0.6204, 0.1293, 0.4764], ["O", 0.9499, 0.7152, 0.5782], ["O", 0.4892, 0.5409, 0.5074], ["O", 0.1068, 0.5717, 0.7211], ["Dy", 0.2037, 0.4635, 0.7671], ["O", 0.7301, 0.6708, 0.8907], ["O", 0.0975, 0.1598, 0.6749], ["O", 0.9422, 0.2965, 0.8374], ["O", 0.2391, 0.8785, 0.5745], ["Dy", 0.0048, 0.9392, 0.8398], ["O", 0.3148, 0.5896, 0.8073], ["O", 0.4461, 0.2638, 0.839], ["O", 0.1218, 0.944, 0.8942], ["O", 0.5577, 0.7497, 0.9451], ["Dy", 0.1733, 0.0712, 0.5574], ["Hf", 0.2894, 0.1767, 0.8315], ["O", 0.8756, 0.4273, 0.5753], ["O", 0.3482, 0.5611, 0.7138], ["O", 0.0851, 0.7615, 0.6601], ["O", 0.5545, 0.5293, 0.8571], ["O", 0.3497, 0.092, 0.8874], ["O", 0.6803, 0.314, 0.8761], ["O", 0.449, 0.7898, 0.6583], ["O", 0.3196, 0.7429, 0.873], ["O", 0.2055, 0.4295, 0.9452], ["Hf", 0.4434, 0.7252, 0.7248], ["O", 0.3537, 0.8721, 0.9815], ["O", 0.1894, 0.2722, 0.8717], ["O", 0.5008, 0.3306, 0.7429], ["O", 0.5789, 0.5981, 0.6881], ["O", 0.3028, 0.7536, 0.4976], ["O", 0.6006, 0.8207, 0.7287], ["Hf", 0.6975, 0.4895, 0.8953], ["Hf", 0.3971, 0.8895, 0.6063], ["O", 0.5524, 0.9826, 0.9297], ["O", 0.0179, 0.7262, 0.8632], ["O", 0.9792, 0.8319, 0.9618], ["Dy", 0.9128, 0.1267, 0.6441], ["O", 0.0524, 0.9491, 0.7319], ["Hf", 0.1852, 0.2721, 0.6362], ["O", 0.5616, 0.8226, 0.8488], ["O", 0.7431, 0.2932, 0.7908], ["O", 0.1555, 0.2247, 0.5029], ["O", 0.0156, 0.3643, 0.7518], ["O", 0.9522, 0.4933, 0.4991], ["O", 0.6881, 0.4998, 0.9586], ["O", 0.3563, 0.3676, 0.4819], ["O", 0.8852, 0.8553, 0.4742], ["O", 0.0718, 0.9762, 0.5088], ["O", 0.2523, 0.2678, 0.7721], ["Dy", 0.2192, 0.6009, 0.6542], ["O", 0.8834, 0.6622, 0.687], ["Dy", 0.1446, 0.7279, 0.5469], ["Hf", 0.8554, 0.9794, 0.7426], ["O", 0.404, 0.0615, 0.7852], ["Dy", 0.3956, 0.4331, 0.5629], ["Dy", 0.6396, 0.9568, 0.6687], ["O", 0.0455, 0.2286, 0.9489], ["Dy", 0.5715, 0.9545, 0.7921], ["O", 0.8939, 0.1446, 0.7159], ["Dy", 0.981, 0.3199, 0.5343], ["Dy", 0.4714, 0.1799, 0.6224], ["Dy", 0.9489, 0.4631, 0.6879], ["Dy", 0.0333, 0.7448, 0.7336], ["O", 0.8723, 0.8171, 0.7743], ["O", 0.5295, 0.9975, 0.606], ["O", 0.7018, 0.6992, 0.4971], ["O", 0.7164, 0.1276, 0.6437], ["Hf", 0.1796, 0.6745, 0.8413], ["O", 0.5386, 0.3085, 0.5745], ["O", 0.8502, 0.3209, 0.6566], ["O", 0.1688, 0.0488, 0.8074], ["O", 0.0553, 0.2048, 0.5899], ["O", 0.786, 0.4477, 0.7314], ["O", 0.8127, 0.8601, 0.8586], ["Hf", 0.39, 0.1799, 0.7297], ["Dy", 0.712, 0.3526, 0.6033], ["Dy", 0.9879, 0.014, 0.943], ["O", 0.2067, 0.0425, 0.9664], ["O", 0.1211, 0.4302, 0.6482], ["Dy", 0.8252, 0.5948, 0.5475], ["O", 0.1148, 0.6444, 0.4714], ["O", 0.6893, 0.0424, 0.7439], ["Dy", 0.1579, 0.9558, 0.6676], ["O", 0.4416, 0.2686, 0.9509], ["O", 0.881, 0.3841, 0.9782], ["O", 0.6676, 0.5475, 0.5886], ["O", 0.5474, 0.6209, 0.7748], ["O", 0.4829, 0.7473, 0.5766], ["Dy", 0.0397, 0.3916, 0.886], ["Hf", 0.6708, 0.8405, 0.9012], ["Dy", 0.5016, 0.7427, 0.5091], ["O", 0.6518, 0.0768, 0.8437], ["O", 0.7667, 0.953, 0.9455], ["Dy", 0.7189, 0.2492, 0.71]]}, "structure_after_r2scan": {"lattice_angstrom": [[11.229, 0.0, 0.0], [0.0, 11.229, 0.0], [0.0, 0.0, 30.784]], "sites_fractional": [["Ge", 0.9965, 0.956, 0.4596], ["Ge", 0.2436, 0.267, 0.4608], ["Ge", 0.0163, 0.5378, 0.4488], ["Ge", 0.2397, 0.7286, 0.4451], ["Ge", 0.5159, 0.0196, 0.4655], ["Ge", 0.737, 0.2206, 0.4626], ["Ge", 0.4664, 0.4651, 0.4575], ["Ge", 0.7669, 0.7694, 0.4505], ["Ge", 0.3672, 0.1222, 0.418], ["Ge", 0.3768, 0.6069, 0.4054], ["Ge", 0.8777, 0.1116, 0.4163], ["Ge", 0.867, 0.628, 0.404], ["Si", 0.1247, 0.3815, 0.4103], ["Si", 0.1295, 0.8746, 0.4062], ["Si", 0.6273, 0.3659, 0.4168], ["Si", 0.6226, 0.8886, 0.4119], ["Si", 0.2519, 0.003, 0.3659], ["Si", 0.2451, 0.494, 0.3622], ["Si", 0.7518, 1.0, 0.3657], ["Si", 0.741, 0.4921, 0.3661], ["Ge", 0.9978, 0.2477, 0.3679], ["Ge", 0.0018, 0.7526, 0.3623], ["Ge", 0.4979, 0.2476, 0.3688], ["Ge", 0.504, 0.7526, 0.3661], ["Ge", 0.1264, 0.1236, 0.3192], ["Ge", 0.3736, 0.3764, 0.3192], ["Ge", 0.1264, 0.6236, 0.3192], ["Ge", 0.3736, 0.8764, 0.3192], ["Ge", 0.6264, 0.1236, 0.3192], ["Ge", 0.8736, 0.3764, 0.3192], ["Ge", 0.6264, 0.6236, 0.3192], ["Ge", 0.8736, 0.8764, 0.3192], ["Ge", 0.0014, 0.9986, 0.2726], ["Ge", 0.2486, 0.2514, 0.2726], ["Ge", 0.0014, 0.4986, 0.2726], ["Ge", 0.2486, 0.7514, 0.2726], ["Ge", 0.5014, 0.9986, 0.2726], ["Ge", 0.7486, 0.2514, 0.2726], ["Ge", 0.5014, 0.4986, 0.2726], ["Ge", 0.7486, 0.7514, 0.2726], ["Ge", 0.3736, 0.1236, 0.227], ["Ge", 0.3736, 0.6236, 0.227], ["Ge", 0.8736, 0.1236, 0.227], ["Ge", 0.8736, 0.6236, 0.227], ["Si", 0.1264, 0.3764, 0.227], ["Si", 0.1264, 0.8764, 0.227], ["Si", 0.6264, 0.3764, 0.227], ["Si", 0.6264, 0.8764, 0.227], ["Si", 0.2486, 0.9986, 0.1824], ["Si", 0.2486, 0.4986, 0.1824], ["Si", 0.7486, 0.9986, 0.1824], ["Si", 0.7486, 0.4986, 0.1824], ["Ge", 0.0014, 0.2514, 0.1824], ["Ge", 0.0014, 0.7514, 0.1824], ["Ge", 0.5014, 0.2514, 0.1824], ["Ge", 0.5014, 0.7514, 0.1824], ["Ge", 0.1264, 0.1236, 0.1368], ["Ge", 0.3736, 0.3764, 0.1368], ["Ge", 0.1264, 0.6236, 0.1368], ["Ge", 0.3736, 0.8764, 0.1368], ["Ge", 0.6264, 0.1236, 0.1368], ["Ge", 0.8736, 0.3764, 0.1368], ["Ge", 0.6264, 0.6236, 0.1368], ["Ge", 0.8736, 0.8764, 0.1368], ["Ge", 0.9995, 0.0026, 0.09], ["Ge", 0.2466, 0.2553, 0.0895], ["Ge", 0.9934, 0.5066, 0.0905], ["Ge", 0.2595, 0.7395, 0.0893], ["Ge", 0.5027, 0.9999, 0.0911], ["Ge", 0.7557, 0.2404, 0.0902], ["Ge", 0.4966, 0.5019, 0.0878], ["Ge", 0.7443, 0.7603, 0.0854], ["Ge", 0.3766, 0.1233, 0.0466], ["Ge", 0.3676, 0.6111, 0.0327], ["Ge", 0.8569, 0.1, 0.039], ["Ge", 0.8665, 0.626, 0.0404], ["Si", 0.1184, 0.3839, 0.0459], ["Si", 0.131, 0.8709, 0.0514], ["Si", 0.6295, 0.3714, 0.0497], ["Si", 0.6211, 0.8991, 0.0373], ["Si", 0.266, 0.9763, 0.0083], ["Si", 0.196, 0.5115, 0.9911], ["Si", 0.6535, 0.0175, 0.9708], ["Si", 0.7647, 0.464, 0.0035], ["Ge", 0.9773, 0.2665, 0.0049], ["Ge", 0.0202, 0.7455, 0.0026], ["Ge", 0.5159, 0.2432, 0.0018], ["Ge", 0.4854, 0.7746, 0.9951], ["Hf", 0.5897, 0.6867, 0.6239], ["Hf", 0.4771, 0.47, 0.6868], ["Dy", 0.5444, 0.1835, 0.8944], ["O", 0.848, 0.9579, 0.6731], ["O", 0.3032, 0.3059, 0.5875], ["O", 0.8188, 0.26, 0.5088], ["O", 0.3437, 0.3183, 0.677], ["O", 0.8357, 0.6041, 0.804], ["O", 0.4142, 0.8388, 0.7805], ["O", 0.6411, 0.1631, 0.9754], ["O", 0.9144, 0.0867, 0.7952], ["O", 0.2789, 0.8401, 0.7117], ["O", 0.5126, 0.132, 0.6904], ["Dy", 0.2444, 0.2328, 0.9373], ["Dy", 0.0837, 0.1787, 0.7451], ["Dy", 0.5752, 0.396, 0.8099], ["Hf", 0.8887, 0.4342, 0.7862], ["O", 0.4741, 0.942, 0.5133], ["O", 0.2322, 0.607, 0.5793], ["O", 0.103, 0.5275, 0.8275], ["Hf", 0.4738, 0.6909, 0.828], ["O", 0.8777, 0.5191, 0.8901], ["Hf", 0.9181, 0.8209, 0.6327], ["O", 0.9115, 0.0921, 0.8807], ["Hf", 0.8173, 0.1836, 0.8382], ["O", 0.151, 0.8185, 0.7923], ["O", 0.6047, 0.3708, 0.663], ["O", 0.3003, 0.0699, 0.6158], ["Dy", 0.7395, 0.6823, 0.738], ["O", 0.0203, 0.9847, 0.6134], ["O", 0.7216, 0.8052, 0.626], ["O", 0.4272, 0.5459, 0.6296], ["O", 0.2664, 0.0813, 0.7197], ["O", 0.1161, 0.6282, 0.9801], ["Dy", 0.3049, 0.9281, 0.9106], ["Hf", 0.2711, 0.9494, 0.7654], ["Hf", 0.8747, 0.6884, 0.8596], ["O", 0.6192, 0.1294, 0.4827], ["O", 0.9543, 0.7321, 0.577], ["O", 0.4902, 0.5472, 0.5055], ["O", 0.1078, 0.5954, 0.7206], ["Dy", 0.2108, 0.4832, 0.763], ["O", 0.73, 0.685, 0.8997], ["O", 0.109, 0.1794, 0.673], ["O", 0.9366, 0.3254, 0.8378], ["O", 0.2403, 0.8827, 0.5771], ["Dy", 0.0101, 0.9515, 0.8382], ["O", 0.3239, 0.5991, 0.807], ["O", 0.4508, 0.2814, 0.84], ["O", 0.1246, 0.9674, 0.8932], ["O", 0.5477, 0.7655, 0.9429], ["Dy", 0.1476, 0.0636, 0.5617], ["Hf", 0.2946, 0.1932, 0.8305], ["O", 0.8806, 0.4406, 0.5758], ["O", 0.3518, 0.5886, 0.7131], ["O", 0.0914, 0.788, 0.6569], ["O", 0.5651, 0.5512, 0.8566], ["O", 0.3539, 0.1047, 0.8866], ["O", 0.6823, 0.3329, 0.8751], ["O", 0.4517, 0.8186, 0.6513], ["O", 0.3239, 0.7661, 0.8687], ["O", 0.201, 0.4324, 0.9467], ["Hf", 0.4506, 0.7528, 0.7202], ["O", 0.3525, 0.8784, 0.9821], ["O", 0.1904, 0.2814, 0.8717], ["O", 0.5017, 0.3579, 0.7442], ["O", 0.5833, 0.6279, 0.688], ["O", 0.3065, 0.7594, 0.4954], ["O", 0.604, 0.8504, 0.7254], ["Hf", 0.7005, 0.5023, 0.9004], ["Hf", 0.4138, 0.9083, 0.5931], ["O", 0.556, 0.9965, 0.9299], ["O", 0.0387, 0.7455, 0.8655], ["O", 0.9822, 0.8359, 0.9597], ["Dy", 0.9208, 0.1482, 0.6435], ["O", 0.0592, 0.9754, 0.7281], ["Hf", 0.1834, 0.3, 0.6333], ["O", 0.57, 0.84, 0.8464], ["O", 0.7498, 0.3132, 0.7869], ["O", 0.152, 0.2233, 0.5048], ["O", 0.0246, 0.3837, 0.7486], ["O", 0.9523, 0.5059, 0.4995], ["O", 0.6782, 0.4968, 0.9628], ["O", 0.3532, 0.3713, 0.483], ["O", 0.8852, 0.8499, 0.4752], ["O", 0.0761, 0.9559, 0.5088], ["O", 0.2566, 0.2863, 0.7721], ["Dy", 0.2294, 0.6272, 0.6504], ["O", 0.8886, 0.691, 0.6825], ["Dy", 0.1458, 0.7421, 0.5436], ["Hf", 0.8629, 0.0017, 0.7378], ["O", 0.4113, 0.0824, 0.7841], ["Dy", 0.3987, 0.4619, 0.5642], ["Dy", 0.6436, 0.9849, 0.6645], ["O", 0.0425, 0.2255, 0.9533], ["Dy", 0.5774, 0.9742, 0.789], ["O", 0.9019, 0.1695, 0.7149], ["Dy", 0.9809, 0.3326, 0.5326], ["Dy", 0.4648, 0.2033, 0.6205], ["Dy", 0.9535, 0.4932, 0.6839], ["Dy", 0.0434, 0.7727, 0.7279], ["O", 0.8704, 0.8299, 0.7602], ["O", 0.5365, 0.0252, 0.6051], ["O", 0.7032, 0.6997, 0.497], ["O", 0.7223, 0.1594, 0.6416], ["Hf", 0.1884, 0.6942, 0.8362], ["O", 0.5406, 0.3331, 0.5763], ["O", 0.8568, 0.3428, 0.6584], ["O", 0.1747, 0.0652, 0.8058], ["O", 0.0542, 0.2306, 0.5905], ["O", 0.8009, 0.4874, 0.7313], ["O", 0.8241, 0.8599, 0.8599], ["Hf", 0.3964, 0.207, 0.7283], ["Dy", 0.7172, 0.3647, 0.6041], ["Dy", 0.9865, 0.0226, 0.9409], ["O", 0.2078, 0.0472, 0.9671], ["O", 0.1275, 0.4592, 0.6479], ["Dy", 0.8299, 0.6076, 0.5474], ["O", 0.1161, 0.6495, 0.4707], ["O", 0.6976, 0.0654, 0.7413], ["Dy", 0.178, 0.9767, 0.6638], ["O", 0.438, 0.2725, 0.9523], ["O", 0.871, 0.3779, 0.9855], ["O", 0.6774, 0.5652, 0.5912], ["O", 0.5551, 0.6486, 0.7727], ["O", 0.4961, 0.7543, 0.5722], ["Dy", 0.0505, 0.4147, 0.8842], ["Hf", 0.6704, 0.8545, 0.9003], ["Dy", 0.506, 0.7448, 0.5047], ["O", 0.6577, 0.0945, 0.8426], ["O", 0.77, 0.9665, 0.9454], ["Dy", 0.7223, 0.2667, 0.708]]}, "definitions": "The barrier for holes is the channel's valence edge less the insulator's, and that for electrons is the insulator's conduction edge less the channel's. By our own rule, the glass's valence edge passes over one filled level for every 20 anions, which in oxides usually puts it 0.2 to 0.7 eV under the highest, and with nitrogen can put it further. Its conduction edge passes over up to as many empty levels that are spread over fewer than ten atoms.", "run_times": ["r²SCAN and HSE06 on the channel's crystal in our DFT code (8 atoms): 227 s on 16 vCPUs (AMD EPYC).", "melt, quench and vibrations of the glass with PET-MAD, 6 runs (100 atoms): 856 to 1,541 s each on 4 vCPUs (AMD EPYC, Intel Xeon).", "r²SCAN relaxation of the glass in our DFT code, 6 runs (100 atoms): 119 to 404 s each on 16 vCPUs (AMD EPYC, Intel Xeon).", "levels of the glass in our DFT code, once with HSE06 and twice with dielectric-dependent PBE0, 6 runs (100 atoms): 365 to 754 s each on 16 vCPUs (AMD EPYC).", "melt and quench of the insulator on the channel with PET-MAD, 10 runs (220 atoms): 492 to 1,207 s each on 16 vCPUs (AMD EPYC, Intel Xeon).", "r²SCAN relaxation of the stack in our DFT code, 10 runs (220 atoms): 220 to 451 s each on 16 vCPUs (AMD EPYC)."]}